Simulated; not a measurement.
{"fragment": "Mo((CH3)3CN)2(N(CH3)2)2", "formula": "MoC12H30N4", "covered_by": "Zn*, 25 in the cell, or 14.3 a nm²", "face": "Mo(110)", "about": "Part of a network of reactions for the thermal atomic layer deposition of Mo on itself. The slab was cut from the crystal at rev-vdW-DF2's lattice (a = 3.149 Å), and is 6.7 Å thick, with its lowest 50% of atoms held. In rev-vdW-DF2's tests of this slab with Cl, CO and an adatom, a finer k-mesh than the energies' moved an energy of adsorption by up to 0.03 eV (1.5%), a wider cell (where the site was the same) by 0.02 eV (0.8%), and more held layers by 0.02 eV (0.9%), where the percentages are of those energies' mean size. ", "method": "Plane-wave PAW DFT in our DFT code. rev-vdW-DF2 made the structures and vibrations, from starts that learned potentials proposed, and r²SCAN+rVV10, optB88-vdW and RPBE are single points on those structures. optB88-vdW is close kin to rev-vdW-DF2, so their agreement shows little. RPBE has no dispersion, so it binds large fragments too weakly, to the slab and to each other. A star marks what is adsorbed. Energies are electronic, with no zero-point energy unless they say so. PET-MAD ran with D3 dispersion. The slab is Mo100, with its lowest 50 atoms held, in a cell of 1.75 nm² by 30 Å, with a dipole correction. Its k-mesh is 2×2 shifted for structures and 3×3 for energies, which are extrapolated from a Gaussian smearing of 0.2 eV. Each energy had a search for lower electronic states. rev-vdW-DF2's also tested for a magnet, and the other methods have spin only where it found one. In a bond or a structure the slab's atoms are marked (s) and the layer's (l), and z is from the slab's highest atom under the layer alone. Atoms count as bonded within 1.22 times the sum of their covalent radii plus 0.1 Å, and hollows of different stacking aren't told apart. Wavenumbers are with the slab held still, so by the reduced mass the stretch of a bond to one of its atoms is too low, by up to about half where that atom is much the lighter. The layer is held still too, so the stretch of a heavy atom's bond to one of its light atoms can be several times too low. The layer serves as the surface. Its atoms stay near their places in the lowest arrangement found in which all touch the slab, and none of the slab's moves by over about 1.8 Å. Each energy is taken against that layer alone. Whatever the equation names is added to the whole layer. Whether such a layer would form, or last at a process's temperature, isn't tested here.", "the_layer_alone_in_rev-vdW-DF2": {"copies_by_their_bonds": {"Zn to 4 Mo": 25}, "contacts_of_bonding_length_between_copies": {"Zn–Zn": 50}}, "known_errors": ["Against 9 binding energies of H, O and small molecules on Ru, Rh and Ir, derived from measurements, the mean absolute error was 0.33 eV (29% of the mean size) in rev-vdW-DF2, 0.49 (43%) in r²SCAN+rVV10, 0.33 (29%) in optB88-vdW and 0.29 (25%) in RPBE. In rev-vdW-DF2, all of them were too strong. RPBE's error is mostly that of NH₃ and two alkanes, which it binds too weakly or not at all. In rev-vdW-DF2, 7 differences between them of over 0.2 eV (0.61 on average) were 25% off, and 100% had the right sign. So rev-vdW-DF2 missed our pass mark (0.2 eV and 25%, with differences under 50% off and 85% right in sign). Trends between faces are barely tested. No measured case had a halogen, a precursor or a large ligand, or was on Mo or a compound.", "In all 26 whole reactions that were checked against tabulated enthalpies (of metal halides, carbonyls and RuO₄), all four methods put the way from the gaseous precursor to the film too far uphill, by a mean 1.6 to 1.9 eV a molecule (47% to 57% of the mean size). Their spread doesn't show this error, and how it's shared among the steps is unknown.", "That check is of clean faces. Among spectators only two values were checked, water's binding among O on Ru and CO's barrier to burning among O on Rh (with 0.44 of a layer, against the measured 0.5), and the mean absolute error was 0.18 eV (20% of the mean size) in rev-vdW-DF2, 0.33 (37%) in r²SCAN+rVV10, 0.18 (21%) in optB88-vdW and 0.27 (30%) in RPBE. These are too few for a pass.", "A lower arrangement may exist. A fragment that is no step's reactant has seldom had such a start.", "Of 161 random states and tops on covered faces, a search twice as long from another seed found one lower by over 0.1 eV for 29 (18%), by 1.12 eV at most, and only a higher one for 25. It found one for 1 of the 2 that had none.", "In 14 random cases with no spin in the narrower cells, VASP's r²SCAN+rVV10 gave the saddles' heights over their two ends within 0.008 eV of this program's on average (1.0% of their mean size), and 0.04 eV at worst."], "search": "The learned potential PET-MAD relaxed 112 starts, and then 96 changes to the lowest. The starts brought the free molecule down onto the layer, so a lower form may lie behind a barrier. Another learned potential relaxed the lowest again, with more starts. DFT relaxed 4 of the proposed structures.", "reaction": "Mo((CH3)3CN)2(N(CH3)2)2(g) → Mo((CH3)3CN)2(N(CH3)2)2*", "its_energy_eV": {"covered": {"rev-vdW-DF2": -1.18, "r²SCAN+rVV10": -1.74, "optB88-vdW": -1.43, "RPBE": 1.54, "range": "3.28 eV, 223% of their mean size (0.56 eV without RPBE)", "signs": "differ, but only by RPBE's"}, "clean": {"rev-vdW-DF2": -4.68, "r²SCAN+rVV10": -5.28, "optB88-vdW": -4.69, "RPBE": -0.43}}, "rise_from_the_clean_face_eV": {"rev-vdW-DF2": 3.5, "r²SCAN+rVV10": 3.54, "optB88-vdW": 3.25, "RPBE": 1.97, "range": "1.57 eV, 51% of their mean size (0.29 eV without RPBE)", "signs": "agree"}, "in_rev-vdW-DF2": {"bonded": "Mo to 2 Zn; N to 1 Zn (×2)", "bonded_on_the_clean_face": "Mo to 4 Mo; N to 1 Mo (×4)", "bonds_to_the_slab_Å": {"Mo1–Zn(l)": [3.12, 3.16], "N34–Zn(l)": [2.12], "N43–Zn(l)": [2.12]}, "own_bonds_Å": {"C2–C6": 1.53, "C6–C7": 1.54, "C6–C11": 1.54, "Mo1–N15": 1.78, "C6–N15": 1.46, "C16–C20": 1.54, "C20–C21": 1.54, "C20–C25": 1.54, "Mo1–N29": 1.75, "C20–N29": 1.45, "Mo1–N34": 2.18, "C30–N34": 1.48, "N34–C35": 1.47, "Mo1–N43": 2.18, "C39–N43": 1.47, "N43–C44": 1.48}, "bader_charge_e": -0.33, "bader_charges_e": {"Mo1": 1.89, "C2": 0.03, "C6": 0.36, "C7": 0.02, "C11": 0.02, "N15": -0.99, "C16": 0.03, "C20": 0.39, "C21": 0.03, "C25": 0.03, "N29": -1.02, "C30": 0.3, "N34": -1.09, "C35": 0.3, "C39": 0.3, "N43": -1.09, "C44": 0.3}, "work_function_eV": {"the_layer_alone": 4.58, "with_it": 3.4}, "wavenumbers_cm-1": "38 43 47 50 54 63 69 80 100 108 113 122 178 189 193 195 199 204 225 226 230 237 251 257 261 263 277 284 287 298 317 323 328 344 354 356 357 368 371 428 449 450 479 491 522 528 558 564 597 788 789 892 894 895 896 898 902 928 930 1005 1007 1008 1008 1009 1010 1057 1065 1066 1103 1103 1116 1119 1129 1161 1182 1183 1185 1186 1188 1190 1204 1334 1335 1338 1341 1365 1370 1371 1372 1395 1397 1402 1403 1412 1419 1420 1421 1424 1425 1426 1431 1432 1435 1436 1439 1446 1446 1449 1451 1461 1463 2825 2826 2864 2865 2911 2912 2931 2931 2933 2936 2943 2945 2949 2954 2969 2970 2998 3004 3013 3016 3017 3023 3024 3026 3027 3029 3034 3035 3035 3037", "structure_Å": "Mo1 0.00 0.00 4.90; C2 -1.29 -2.04 7.50; H3 -1.59 -1.02 7.76; H4 -1.79 -2.74 8.19; H5 -0.20 -2.14 7.65; C6 -1.67 -2.38 6.06; C7 -1.23 -3.82 5.73; H8 -1.80 -4.52 6.36; H9 -0.16 -3.97 5.92; H10 -1.44 -4.06 4.68; C11 -3.20 -2.28 5.89; H12 -3.58 -1.31 6.24; H13 -3.68 -3.07 6.48; H14 -3.49 -2.42 4.84; N15 -1.01 -1.44 5.15; C16 1.71 0.27 8.49; H17 1.08 -0.60 8.71; H18 2.02 0.72 9.45; H19 2.61 -0.07 7.97; C20 0.94 1.32 7.66; C21 -0.30 1.76 8.47; H22 -0.97 0.91 8.65; H23 -0.86 2.55 7.94; H24 0.02 2.17 9.44; C25 1.84 2.53 7.37; H26 2.17 3.00 8.31; H27 2.73 2.22 6.80; H28 1.30 3.28 6.77; N29 0.52 0.73 6.41; C30 1.99 -2.33 5.09; H31 1.21 -3.00 4.70; H32 2.98 -2.78 4.87; H33 1.88 -2.26 6.19; N34 1.88 -1.01 4.45; C35 3.05 -0.23 4.89; H36 3.01 0.80 4.51; H37 3.09 -0.18 6.00; H38 3.99 -0.70 4.54; C39 -1.21 2.81 4.88; H40 -1.96 3.54 4.53; H41 -0.22 3.10 4.50; H42 -1.18 2.86 5.99; N43 -1.57 1.45 4.44; C44 -2.85 1.12 5.09; H45 -3.23 0.17 4.70; H46 -3.60 1.91 4.87; H47 -2.74 1.04 6.19; Zn(l) -0.96 -1.35 2.21; Zn(l) 0.98 1.38 2.27; Zn(l) 1.81 -1.20 2.34; Zn(l) -1.73 1.31 2.34"}, "notes": ["Mo((CH3)3CN)2(N(CH3)2)2* is bound differently on the clean face (Mo to 4 Mo; N to 1 Mo (×4)), so the two faces' values are of unlike states."], "run_times": ["a search for a fragment's layers with the learned potential PET-MAD (137 atoms): 2,254 s on 16 vCPUs (AMD EPYC).", "anneals by molecular dynamics, and relaxations with a learned potential, and not DFT (125 atoms): 164 s on one shared H100.", "relaxations with a learned potential, and not DFT, 2 runs (125 to 172 atoms): 1 to 56 s each on one shared H100.", "rev-vdW-DF2 relaxation of a slab in our DFT code, 5 runs (125 to 172 atoms): 340 to 1,584 s each on 16 vCPUs (AMD EPYC, Intel Xeon).", "rev-vdW-DF2 single point on a slab in our DFT code, with a search for lower electronic states, 2 runs (125 atoms): 141 to 815 s each on 16 vCPUs (AMD EPYC, Intel Xeon).", "a search for a fragment's poses with the learned potential PET-MAD (172 atoms): 1,450 s on 16 vCPUs (Intel Xeon).", "a run of our DFT code that needed more memory, 2 runs (125 to 172 atoms): 336 to 448 s each on 16 vCPUs (Intel Xeon).", "rev-vdW-DF2 single point on a slab in our DFT code, with a search for lower electronic states, 2 runs (125 to 172 atoms): 629 to 739 s each on 32 vCPUs (AMD EPYC, Intel Xeon).", "r²SCAN+rVV10 single point on a slab in our DFT code, with a search for lower electronic states, 2 runs (125 to 172 atoms): 486 to 1,490 s each on 16 vCPUs (AMD EPYC).", "optB88-vdW single point on a slab in our DFT code, with a search for lower electronic states, 2 runs (125 to 172 atoms): 230 to 307 s each on 16 vCPUs (AMD EPYC, Intel Xeon).", "RPBE single point on a slab in our DFT code, with a search for lower electronic states, 2 runs (125 to 172 atoms): 145 to 188 s each on 16 vCPUs (AMD EPYC).", "rev-vdW-DF2 force constants of an adsorbate by finite differences in our DFT code, 8 runs (172 atoms): 2,004 to 5,110 s each on 16 vCPUs (AMD EPYC, Intel Xeon)."]}